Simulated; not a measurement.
{"formula": "Sr6Au2N3Cl", "space_group": "P-3m1", "property": "band gap", "method": {"name": "HSE06, without phonons or spin–orbit coupling, but for the values that name the coupling", "program": "dft", "known_error": "In our tests on 150 semiconductors to which it gave 1 to 4 eV, HSE06 missed the measured gap by 0.3 eV on average, and was up to about 1 eV too narrow in ionic ones."}, "notes": ["The change that spin–orbit coupling makes to the gap is from HSE06 made self-consistent with it.", "In our tests on 16 gaps under 4 eV, HSE06 with the coupling was 0.2 eV narrower than measured on average, and it can be 1 eV narrower in an ionic crystal."], "values": {"band_gap_eV": 1.29, "gap_type": "direct", "valence_top_at": "M", "conduction_bottom_at": "M", "least_direct_gap_eV": 1.29, "band_gap_with_spin_orbit_eV": 1.18, "least_direct_gap_with_spin_orbit_eV": 1.18}, "structure": {"cell": {"a": 3.882, "c": 21.91}, "sites": [["Sr", "2c", 0, 0, 0.2776], ["Sr", "2d", "1/3", "2/3", 0.0617], ["Sr", "2d", "1/3", "2/3", 0.5994], ["Au", "2d", "1/3", "2/3", 0.8304], ["N", "1a", 0, 0, 0], ["N", "2d", "1/3", "2/3", 0.3401], ["Cl", "1b", 0, 0, 0.5]], "relaxed_in": "r²SCAN", "starting_structure": "a calculated one, made by putting other elements into a structure from the Materials Project or the Crystallography Open Database and relaxing it with the learned potential PET-OMat"}, "ground_state": {"method": "r²SCAN", "program": "dft", "energy_above_hull_meV_per_atom": 5, "band_gap_eV": 0.88, "band_gap_with_spin_orbit_eV": 0.77, "magnetic_order": "none"}, "run_times": {"this_property": ["HSE06 single point with band energies, 2 runs (12 atoms): 9 s (25 k-points, bands at 1 k-point) and 67 s (98 k-points, bands at 4 k-points) on 16 vCPUs.", "HSE06+SOC single point with band energies (12 atoms, 25 k-points, bands at 1 k-point): 2.0 min on 16 vCPUs (Intel Xeon).", "Together these used 53 vCPU-minutes."]}}